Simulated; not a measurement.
{"formula": "Ho3TaO7", "space_group": "C222_1", "property": "second-order optical susceptibility", "method": {"name": "r²SCAN perturbation theory to third order, for the electrons at low frequency with the ions held", "program": "Our DFT code, with our own scripts for the figures over directions", "known_error": "In our tests on 17 crystals with gaps over 1.5 eV in r²SCAN, a main entry was typically 15% from the one measured with infrared light and at worst 3 times it, in NaNO₂, and small entries were far rougher."}, "notes": ["The response has local fields but no excitons, and keeps r²SCAN's own gap, which is about 4.1 eV on its k-mesh, though a mesh can miss the band edges.", "d is half of χ⁽²⁾, in Voigt's notation with x, y and z along a, b and c. Symmetry, and Kleinman's at low frequency, gives the entries that aren't listed, and all change sign in the inverted crystal.", "A powder's d is Kurtz and Perry's root mean square over orientations, which ignores phase matching. The largest d is a size, without its sign.", "Miller's ratio is the powder's d over the cube of the mean linear susceptibility.", "The tests that give the known error had no compound of Ho.", "The values leave out spin–orbit coupling.", "The remaining notes are on the crystal's structure and ground state.", "Ho is calculated as trivalent, with its 4f electrons held in the core, so their moment and levels are left out. Its PAW file is pslibrary's, regenerated with an added f projector that was set by agreement with VASP.", "The gap in r²SCAN is usually too narrow, but the 4f levels that are left out, above all Pr's and Tb's, can really lie inside a wide gap, and make the real one narrower still.", "The ground state's values with spin–orbit coupling are our DFT code's without it, plus the changes that VASP finds in r²SCAN, since our DFT code can't add it with our PAW files that hold 4f electrons in the core."], "values": {"powder_d_pm_per_V": 0.16, "largest_d_with_pump_and_harmonic_polarised_alike_pm_per_V": 0.22, "light_polarised_for_that_d": "at θ = 55° from z and φ = 45° from x", "d_pm_per_V": {"d14": -0.19}, "refractive_indices_for_light_polarised": {"along a": 2.065, "along b": 2.067, "along c": 2.022}, "miller_ratio_pm_per_V": 0.005}, "structure": {"cell": {"a": 7.48, "b": 10.425, "c": 7.38}, "sites": [["Ho", "4a", 0.0354, 0, 0], ["Ho", "8c", 0.2322, 0.2679, 0.759], ["Ta", "4a", 0.5019, 0, 0], ["O", "4b", 0, 0.1292, 0.25], ["O", "4b", 0, 0.5699, 0.25], ["O", "4b", 0, 0.8607, 0.25], ["O", "8c", 0.1797, 0.371, 0.0448], ["O", "8c", 0.2063, 0.377, 0.4757]], "relaxed_in": "r²SCAN", "starting_structure": "a calculated one from the Materials Project"}, "ground_state": {"method": "r²SCAN", "program": "our DFT code", "energy_above_hull_meV_per_atom": 0, "magnetic_order_without_4f_moments": "none"}, "run_times": {"this_property": ["Our DFT code, r²SCAN DFPT Raman tensors and χ⁽²⁾ with their ground state (22 atoms, 3×3×3 k-mesh, 4×4×4 k-mesh for the field's response in a reduced basis): 11 min on 16 vCPUs (AMD EPYC)."]}}